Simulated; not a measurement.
{"formula": "NaPbCrF6", "space_group": "P-31c", "property": "effective masses", "method": {"name": "r²SCAN+U without spin–orbit coupling or phonons, as the bare bands' conductivity masses, averaged over each edge's carriers at 300 K", "program": "The DFT code and BoltzTraP2 26.3.1"}, "notes": ["A carrier's mass is the harmonic mean over directions.", "The distance to the next band is the least at one k-point, among the states within 0.1 eV of the edge.", "A density-of-states mass is that of one band with both spins which would hold as many carriers.", "Spin–orbit coupling on its heavy atoms can change the masses markedly.", "The moments are held in their order, which a real crystal may have lost at 300 K. Another order, even of nearly the same energy, can halve or double a heavy mass.", "These masses can depend strongly on the U, and with the same U two codes differed by a quarter in one of our tests. Real carriers in such a crystal may hop as small polarons, which are left out.", "Coordinates of k are in the reciprocal axes of the conventional cell.", "The remaining notes are on the crystal's structure and ground state.", "In our tests on five chlorides and bromides, the gap in r²SCAN with a U was up to 1.5 eV too narrow. We have tested no fluoride, whose gap may be several eV too narrow.", "With spin–orbit coupling a gap in r²SCAN+U is usually too narrow, so it needn't be nearer the real one than the gap without.", "r²SCAN+U can choose the wrong magnetic order, or give one to a crystal that really has none."], "caution": "Some of these results are doubtful; see the notes after them.", "values": {"electron_mass_mₑ": 2.4, "electron_masses_by_direction_mₑ": {"in the ab plane": 3.1, "along c": 1.7}, "electron_density_of_states_mass_mₑ": 4.3, "effective_density_of_conduction_states_at_300_K_per_cm3": 2.2e+20, "conduction_bottom_at": "M", "distance_to_the_next_conduction_band_of_its_spin_eV": 0.07, "distance_to_the_conduction_bottom_of_the_other_spin_eV": 0.81, "hole_mass_mₑ": 3.2, "hole_masses_by_direction_mₑ": {"in the ab plane": 4.1, "along c": 2.3}, "hole_density_of_states_mass_mₑ": 3.0, "effective_density_of_valence_states_at_300_K_per_cm3": 1.3e+20, "valence_top_at": "near k = (0.66, −0.33, 0.34)", "distance_to_the_next_valence_band_of_its_spin_eV": 0.06, "distance_to_the_valence_top_of_the_other_spin_eV": 1.06}, "structure": {"cell": {"a": 5.546, "c": 10.08}, "sites": [["Na", "2c", "1/3", "2/3", 0.25], ["Pb", "2b", 0, 0, 0], ["Cr", "2d", "2/3", "1/3", 0.25], ["F", "12i", 0.0457, 0.3842, 0.6422]], "relaxed_in": "r²SCAN+U (U = 1 eV on Cr)", "starting_structure": "a calculated one from the Alexandria database"}, "ground_state": {"method": "r²SCAN+U", "program": "dft", "energy_above_hull_meV_per_atom": 13, "magnetic_order": "ferromagnetic", "kind_of_order_is_decided_in_this_method": false}, "notes_on_the_results": {"notes": ["The remaining notes are on the crystal's structure and ground state.", "The magnetic order is undecided, since the lowest states are too close to rank with confidence.", "The gap depends on the order: in r²SCAN+U and on the same k-points, another state, with opposed spins and no net moment, has a gap that is 0.29 eV wider."], "on_the_method": {"known_error": "We have no test on magnets or on bands as narrow as its holes', whose masses depend strongly on the functional and the U, and whose real carriers often hop as small polarons."}}, "run_times": {"this_property": ["r²SCAN+U single point with band energies, 6 runs (18 atoms, 196 k-points, spin-polarised): from 10 s (bands at 1 k-point) to 52 s (bands at 320 k-points) on 16 vCPUs (Intel Xeon), summing to 3.2 min.", "BoltzTraP2, band interpolation and Boltzmann transport (18 atoms, 10 bands, 466 irreducible k-points): 6 s on 4 vCPUs (AMD EPYC).", "Together these used 51 vCPU-minutes."]}}